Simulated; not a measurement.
{"formula": "MgCu5Al7", "space_group": "Imm2", "property": "Bader charges", "method": {"name": "r²SCAN, with Bader's analysis of the density", "program": "our DFT code", "known_error": "In our tests on over 100 crystals, our DFT code's and VASP's mean charges of an element differed by 0.01 e in the median, and by about 0.3 e at most, in perchlorates, where our DFT code's match a calculation with all the electrons."}, "notes": ["Sites are numbered by element in the order of the structure's list, and are given only where an element's atoms differ by 0.05 e or more.", "A Bader charge is not an oxidation state: in a salt it's usually smaller, and in an alloy it also counts how the atoms share the space.", "Our own script averages the atoms' charges, and gives any maximum of the density on a bond between two like atoms of a non-metal or metalloid to those atoms.", "Electrons between the atoms, as in an electride, count as an atom's unless the density has a maximum there."], "values": {"mean_charges_e": {"Mg": 1.63, "Cu": -1.43, "Al": 0.79}, "charges_of_unlike_sites_e": {"Cu1": -0.96, "Cu2": -1.54, "Al1": 0.59, "Al2": 0.78, "Al3": 0.83, "Al4": 0.91, "Al5": 0.75}, "mean_basin_volumes_Å3": {"Mg": 6.3, "Cu": 18.6, "Al": 12.4}}, "structure": {"cell": {"a": 5.011, "b": 8.667, "c": 8.571}, "sites": [["Mg", "2a", 0, 0, 0], ["Cu", "2b", 0, 0.5, 0.276], ["Cu", "8e", 0.2491, 0.2537, 0.7502], ["Al", "2a", 0, 0, 0.3544], ["Al", "2a", 0, 0, 0.6607], ["Al", "2b", 0, 0.5, 0.7314], ["Al", "4d", 0, 0.2972, 0.4951], ["Al", "4d", 0, 0.3462, 0.0102]], "relaxed_in": "r²SCAN", "starting_structure": "a calculated one from the Alexandria database"}, "ground_state": {"method": "r²SCAN", "program": "our DFT code", "energy_above_hull_meV_per_atom": 41, "magnetic_order": "none"}, "run_times": {"this_property": ["Our DFT code, r²SCAN single point with Bader charges (13 atoms, 500 k-points): 24 s on 16 vCPUs (AMD EPYC)."]}}